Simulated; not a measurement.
{"formula": "Sc3Co", "space_group": "Cmcm", "property": "Bader charges", "method": {"name": "r²SCAN, with Bader's analysis of the density", "program": "our DFT code", "known_error": "In our tests on over 100 crystals, our DFT code's and VASP's mean charges of an element differed by 0.01 e in the median, and by about 0.3 e at most, in perchlorates, where our DFT code's match a calculation with all the electrons."}, "notes": ["A Bader charge is not an oxidation state: in a salt it's usually smaller, and in an alloy it also counts how the atoms share the space.", "Our own script averages the atoms' charges, and gives any maximum of the density on a bond between two like atoms of a non-metal or metalloid to those atoms.", "Electrons between the atoms, as in an electride, count as an atom's unless the density has a maximum there.", "The remaining notes are on the crystal's structure and ground state.", "r²SCAN puts the magnetic metals Cr, Fe and Co too low in energy beside many of their compounds, so one that has been made can seem unstable, most of all where that element is among its competing phases.", "r²SCAN can give a metal moments that are too large, or that the real one lacks, and can choose the wrong order."], "caution": "Some of these results are doubtful; see the notes after them.", "structure": {"cell": {"a": 3.333, "b": 11.36, "c": 8.692}, "sites": [["Sc", "4c", 0, 0.0708, 0.25], ["Sc", "8f", 0, 0.3582, 0.0668], ["Co", "4c", 0, 0.7445, 0.25]], "relaxed_in": "r²SCAN", "starting_structure": "a calculated one from the Alexandria database"}, "values": {"mean_charges_e": {"Sc": null, "Co": -2.79}, "mean_basin_volumes_Å3": {"Sc": null, "Co": 31.2}, "electrons_outside_the_atoms_per_formula_unit": null}, "ground_state": {"method": "r²SCAN", "program": "our DFT code", "energy_above_hull_meV_per_atom": 27, "magnetic_order": "ferrimagnetic", "kind_of_order_is_decided_in_this_method": false}, "notes_on_the_results": {"notes": ["The density has maxima away from the nuclei, whose electrons belong to no atom.", "Some are so faint that a small change of the density could remove them. Sc has +1.06 e with them and about +0.93 without, so its charge is not settled.", "For the same reason we give no value for the electrons outside the atoms or Sc's mean volume.", "The basins leave out 4% of the cell, where the density is under 0.001 electrons per bohr³ or belongs to no atom.", "The remaining notes are on the crystal's structure and ground state.", "Another structure of this formula, one built by analogy with a form of Y₃Co, in space group P2_12_12_1, lies 10 meV per atom below the crystal.", "Another structure of this formula, in space group Pnma, lies 8 meV per atom below the crystal."]}, "run_times": {"this_property": ["Our DFT code, r²SCAN single point with Bader charges (8 atoms, 640 k-points, spin-polarised): 89 s on 16 vCPUs (Intel Xeon)."]}}